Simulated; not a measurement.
{"formula": "Ca2PdAg3", "space_group": "Cm", "property": "orbital make-up of the electronic states", "method": {"name": "r²SCAN, with Löwdin's projections of the states", "program": "our DFT code", "known_error": "In our tests on 61 crystals, our DFT code and VASP agreed within 0.05 eV on a centre and 1 point on a share nine times in ten, but another choice of orbitals often changes a share by 10 to 60% of itself, and typically moves a centre by 0.1 eV, or by 0.3 for an early metal's d and 0.7 for a metal's p."}, "notes": ["Our DFT code projects the states on free atoms' orbitals, made orthogonal by Löwdin's method, and our own script averages over energy, so counts and shares are approximate.", "A shell's centre is the mean energy of the middle 80% of its filled states, over all its element's atoms, and its marks are the means around their 10% and 90% points. Its count includes its share of the bonds, so a formally empty shell has one too.", "Energies are from the Fermi level, and states are counted down to −12 eV. A shell may have gaps between its marks, so its centre is a mean and needn't be a level. Weight in a distant band can pull a mark far out, and the centre too.", "Densities of states are of both spins, and are converged to about 5%, except beside narrow peaks and in dips. Those at the Fermi level are averaged over about 0.1 eV, so beside a steep edge they take in its tail.", "The empty d shell of Ca is projected on for the shares, and not for the counts.", "The d shell of Ca is wide enough to take in part of the neighbours' states, so its weight at the Fermi level can be too high."], "caution": "Some of these results are doubtful; see the notes after them.", "structure": {"cell": {"a": 10.528, "b": 4.498, "c": 7.212, "beta": 128.72}, "sites": [["Ca", "2a", 0, 0, 0], ["Ca", "2a", 0.1051, 0, 0.61], ["Pd", "2a", 0.401, 0, 0.6193], ["Ag", "2a", 0.3945, 0, 0.2218], ["Ag", "2a", 0.7112, 0, 0.0122], ["Ag", "2a", 0.7199, 0, 0.4128]], "relaxed_in": "r²SCAN", "starting_structure": "a calculated one from the Alexandria database"}, "values": {"filled_shells": {"Pd 4d": {"electrons_per_atom": 9.7, "centre_eV": -2.42, "lower_mark_eV": -4.1, "upper_mark_eV": -1.7}, "Ag 4d": {"electrons_per_atom": 9.9, "centre_eV": -4.91, "lower_mark_eV": -5.7, "upper_mark_eV": -3.7}}, "states_at_the_fermi_level_per_eV_per_atom": 0.34, "mean_states_per_eV_per_atom_in_ranges_from_the_fermi_level": {"−1.5 to 0 eV": 0.35, "−0.3 to 0 eV": 0.36, "0 to 0.3 eV": 0.31, "0 to 1.5 eV": 0.46}, "shares_at_the_fermi_level_percent": {"Ca 3d": 31, "Pd 4d": 7, "Ag 4d": 4, "the rest": 58}, "states_at_the_fermi_level_per_eV_per_atom_of_its_element": {"Ca 3d": 0.31, "Pd 4d": 0.13, "Ag 4d": 0.029}}, "ground_state": {"method": "r²SCAN", "program": "our DFT code", "energy_above_hull_meV_per_atom": 33, "magnetic_order": "none"}, "notes_on_the_results": {"notes": ["Within 1.5 eV of the Fermi level the density of states, per eV and atom and averaged over about 0.1 eV, is highest (0.66) at the upper end of that range. Within 1.5 eV of the Fermi level it is lowest (0.27) at −0.75 eV.", "The rest of the states lies in shells that aren't named, such as most elements' outer s, or in no orbital, as between the atoms. At the Fermi level it is so large that the named shells are a poor description. Most metals' empty p shells aren't projected on, so their neighbours' counts and shares take in part of that weight."]}, "run_times": {"this_property": ["Our DFT code, r²SCAN single point with density of states, 2 runs (6 atoms, 9×9×9 k-mesh, 17×17×17 k-mesh for the density of states): 74 to 80 s each on 16 vCPUs (AMD EPYC).", "Of these, the runs added for the analysis of the shells (methods run: r²SCAN) used 21 vCPU-minutes.", "Of these, the runs added for the analysis of the Fermi level (methods run: r²SCAN) used 20 vCPU-minutes.", "A calculation may also rest on runs that weren't added for it."]}}